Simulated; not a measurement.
{"guest": "P", "face": "tetragonal MoSi₂(112)", "about": "P on the face and between the atoms under it. That bears on whether it gathers at the face of a growing film of MoSi2, or is buried in it. The face was cut from the crystal with a = 3.22, c = 7.87 Å, with Si outermost. Its outer atoms shift off their symmetric places, in patterns that lie within 0.02 eV a cell of one another.", "coverage": "1 P atom in the cell, or 1.2 on each nm²", "method": "Plane-wave PAW DFT in VASP 6.6.1, with its usual datasets at 450 eV. rev-vdW-DF2 made the structures, from the proposals of the learned potential PET-MAD. RPBE, BEEF-vdW and r²SCAN+rVV10 are single points on those, with all lengths scaled to each one's own lattice. The face is an ideal one, in a small cell with no other defect, and energies are electronic unless they say otherwise. The slab is Mo20Si48, 10.3 Å thick with its lowest 20 atoms held, in a cell of 0.83 nm² by 24 Å. Its k-mesh is 3×2 shifted for structures and 4×4 shifted for energies, which are extrapolated from a Gaussian smearing of 0.2 eV, and have a dipole correction. The slab's runs have no spin, and each state was tested for a magnet from one start in rev-vdW-DF2. As the clean slab relaxed, an atom moved by 0.34 Å from the ideal cut. Against rev-vdW-DF2's, lengths are +0.5% in RPBE, +0.0% in BEEF-vdW, -0.5% in r²SCAN+rVV10. A depth is measured from the surface that a ball of radius 4 Å traces as it rolls over the film's nuclei. An atom is on the face where that is negative, shallow down to 2.15 Å, and deep from there to 4.3 Å.", "search": "PET-MAD relaxed 224 starts of the atom, on the face and under it, and found 16 minima that leave the other atoms on their sites. DFT relaxed the lowest few of each zone, and also started in up to three shallow holes where PET-MAD has no minimum. A zone's state is the lowest that ended there. Any structure in which whole planes of the film had slid was set aside, even if lower, since these values are for the unfaulted film. PET-MAD then tried 96 bands between near minima, and 48 pushes of the atom. A top is the highest saddle that DFT converged on the lowest route that was found between two states, and was followed down on both sides. A route may begin at any site on the face whose depth is less than −0.8 Å, since moves along the face are taken to be easier. A lower state or route may exist, and a hop this near the face needn't have the bulk's barrier. Last, as a test, each buried state with a film atom over 0.6 Å off its clean site was shaken at random, by about 0.08 Å an atom, and relaxed again. One such shake can miss an unstable state.", "known_errors": ["Our check against measurements, mostly quoted ones, had only lone atoms in pure metals, with no halogen and only two on a lattice site. It added the interstitials' zero-point energies. For the deepest H's energy against the enthalpy of solution in the bulk, in 14 cases (H), rev-vdW-DF2 was off by a mean 0.11 eV (24% of their mean size), and by 21% in the changes between them, which met our mark. The first figure is 42% in RPBE, 52% in BEEF-vdW and 23% in r²SCAN+rVV10. For the face's state against the deepest, beside the enthalpy of segregation, in 15 cases (C, S, Si and H), rev-vdW-DF2 was off by a mean 0.29 eV (23% of their mean size), and by 56% in the changes between them, which missed our mark. The first figure is 25% in RPBE, 25% in BEEF-vdW and 30% in r²SCAN+rVV10. Those on a lattice site were off by 0.70 eV (50%) and 0.75 eV (79%), against measurements that we had marked beforehand as weak.", "For the barriers against measured ones, most of which are of diffusion in the bulk and were set beside the inner hop's, in 15 cases (C, H, N and O), rev-vdW-DF2 was off by a mean 0.24 eV (18% of their mean size), and by 34% in the changes between them, which missed our mark. The first figure is 17% in RPBE, 19% in BEEF-vdW and 19% in r²SCAN+rVV10.", "In random samples, the differences between a case's states and tops moved by a mean 0.01 eV (1% of their mean size) and at most 0.10 eV, in 174 cases, with two more k-points each way in rev-vdW-DF2. Lone atoms' formation energies then moved by a mean 0.01 eV (1% of their mean size) and at most 0.14 eV, in 171 cases. The Bader charges' grid wasn't tested.", "Our DFT code, a second code with its own datasets, differed on the energies between states and tops by a mean 0.02 eV (1% of their mean size) and at most 0.14 eV, in 122 cases, and in r²SCAN+rVV10 by a mean 0.02 eV (1% of their mean size) and at most 0.15 eV, in 122 cases. It didn't repeat the formation energies.", "On lattice sites, a larger slab moved those differences in rev-vdW-DF2 by a mean 0.11 eV (13% of their mean size) and at most 0.53 eV, in 18 cases, and the formation energies by a mean 0.09 eV (5% of their mean size) and at most 0.59 eV, in 20 cases.", "Between the atoms, a larger slab moved those differences in rev-vdW-DF2 by a mean 0.08 eV (4% of their mean size) and at most 0.37 eV, in 9 cases, and the formation energies by a mean 0.05 eV (4% of their mean size) and at most 0.20 eV, in 9 cases.", "With three times the starts, on the same potential, 1 of 119 states and 1 of 15 tops were new or over 0.05 eV lower."], "states": {"on the face": {"formation_energy_eV": {"from": "PH3 less 3/2 H2, in the gas", "rev-vdW-DF2": -1.07, "RPBE": -0.7, "BEEF-vdW": -1.0, "r²SCAN+rVV10": -0.98, "range": "0.37 eV, 39% of their mean size", "signs": "agree"}, "in_rev-vdW-DF2": {"depth_Å": -1.88, "height_over_the_clean_face's_outermost_atoms_Å": 1.17, "nearest_neighbours_Å": {"Si": [2.2, 2.24], "Mo": [2.64]}, "bader_charge_e": -1.0, "largest_move_of_a_film_atom_Å": 0.5, "strain_energy_of_the_film_without_its_guests_on_the_structures_mesh_eV": 0.35, "wavenumbers_cm-1": "183 300 350", "it_and_its_neighbours_Å": "P 0.00 0.00 1.17; Si -1.50 -0.26 -0.42; Si 1.23 -1.55 0.13; Mo 0.97 0.86 -1.13"}}, "shallow": {"formation_energy_eV": {"from": "PH3 less 3/2 H2, in the gas", "rev-vdW-DF2": 3.2, "RPBE": 3.67, "BEEF-vdW": 3.44, "r²SCAN+rVV10": 3.83, "range": "0.63 eV, 18% of their mean size", "signs": "agree"}, "energy_over_that_on_the_face_eV": {"rev-vdW-DF2": 4.26, "RPBE": 4.37, "BEEF-vdW": 4.44, "r²SCAN+rVV10": 4.82, "range": "0.56 eV, 13% of their mean size", "signs": "agree"}, "in_rev-vdW-DF2": {"depth_Å": 1.18, "height_over_the_clean_face's_outermost_atoms_Å": -1.85, "nearest_neighbours_Å": {"Si": [2.2, 2.28, 2.28, 2.61], "Mo": [2.25, 2.48]}, "bader_charge_e": -1.35, "largest_move_of_a_film_atom_Å": 1.22, "strain_energy_of_the_film_without_its_guests_on_the_structures_mesh_eV": 4.67, "wavenumbers_cm-1": "299 347 465", "it_and_its_neighbours_Å": "P 0.00 0.00 -1.85; Si -1.80 1.14 -1.33; Mo 1.16 -0.68 -0.05; Si 0.74 2.04 -2.56; Si 0.82 -0.37 -3.95; Mo -1.53 -1.51 -3.10; Si -1.48 -1.52 -0.32"}}, "deep": {"formation_energy_eV": {"from": "PH3 less 3/2 H2, in the gas", "rev-vdW-DF2": 4.65, "RPBE": 5.12, "BEEF-vdW": 4.93, "r²SCAN+rVV10": 5.44, "range": "0.79 eV, 16% of their mean size", "signs": "agree"}, "energy_over_that_on_the_face_eV": {"rev-vdW-DF2": 5.72, "RPBE": 5.82, "BEEF-vdW": 5.93, "r²SCAN+rVV10": 6.42, "range": "0.70 eV, 12% of their mean size", "signs": "agree"}, "in_rev-vdW-DF2": {"depth_Å": 3.57, "height_over_the_clean_face's_outermost_atoms_Å": -3.91, "nearest_neighbours_Å": {"Si": [2.16, 2.19, 2.31], "Mo": [2.23, 2.44]}, "bader_charge_e": -1.46, "largest_move_of_a_film_atom_Å": 1.18, "strain_energy_of_the_film_without_its_guests_on_the_structures_mesh_eV": 4.93, "wavenumbers_cm-1": "288 372 501", "it_and_its_neighbours_Å": "P 0.00 0.00 -3.91; Si -1.86 1.06 -3.64; Si 0.81 -0.29 -5.92; Mo 1.17 -0.46 -2.07; Si 0.67 2.14 -4.44; Mo -1.63 -1.44 -5.02"}}}, "barriers": {"rates": "By transition-state theory for one atom, at kT/h over the highest in free energy of the top and the two states, with no tunnelling or count of equivalent paths. Only that atom vibrates, harmonically and as in rev-vdW-DF2, with modes under 50 cm⁻¹ raised to that. At a top it has the two modes across its own motion.", "°C": [200, 300, 400], "from the face to the shallow state": {"route": "PET-MAD's route has 7 saddles, of which DFT tried the highest 4. DFT tried the tops of 3 routes.", "inward": {"barrier_eV": {"rev-vdW-DF2": 4.35, "RPBE": 4.44, "BEEF-vdW": 4.52, "r²SCAN+rVV10": 4.91, "range": "0.56 eV, 12% of their mean size"}, "rev-vdW-DF2_zero_point_change_to_the_top_eV": -0.01, "rev-vdW-DF2_prefactor_at_300_°C_per_s": "4.8e+12", "log10_rate_constant_per_s": {"rev-vdW-DF2": [-33.5, -25.4, -19.8], "RPBE": [-34.4, -26.2, -20.4], "BEEF-vdW": [-35.3, -26.9, -21.0], "r²SCAN+rVV10": [-39.5, -30.4, -23.9], "range": [6.0, 5.0, 4.1]}}, "outward": {"no_single_barrier_or_rate": "In rev-vdW-DF2 on the structures' mesh, the route passes a minimum 0.30 eV under this state, at a depth of 1.2 Å, from which it has to climb 0.30 eV. That minimum would hold the atom, and the top's height wouldn't give the time that this way takes.", "top_over_this_state_eV": {"rev-vdW-DF2": 0.08, "RPBE": 0.07, "BEEF-vdW": 0.08, "r²SCAN+rVV10": 0.09, "range": "0.02 eV, of values near zero"}}, "top_in_rev-vdW-DF2": {"depth_Å": 1.33, "height_over_the_clean_face's_outermost_atoms_Å": -1.79, "nearest_neighbours_Å": {"Si": [2.23, 2.27, 2.31, 2.63], "Mo": [2.26, 2.51]}, "bader_charge_e": -1.31, "largest_move_of_a_film_atom_Å": 1.4, "strain_energy_of_the_film_without_its_guests_on_the_structures_mesh_eV": 5.08, "wavenumbers_cm-1": "280 324", "it_and_its_neighbours_Å": "P 0.00 0.00 -1.79; Si -1.89 1.13 -1.46; Mo 0.98 -0.45 0.20; Si 0.70 -0.29 -3.93; Si 0.61 2.11 -2.53; Mo -1.64 -1.41 -3.07; Si -1.62 -1.39 -0.26"}, "minima_on_its_two_sides_in_rev-vdW-DF2": {"outer": {"is": "with one of the film's atoms moved by over 1.5 Å", "depth_Å": 1.29, "eV_against_the_top_on_the_structures_mesh": -0.11}, "inner": {"is": "shallow", "depth_Å": 1.18, "eV_against_the_top_on_the_structures_mesh": -0.06}}}, "from the shallow state to the deep state": {"route": "PET-MAD's route has 6 saddles, of which DFT tried the highest 4. DFT tried the tops of 2 routes.", "inward": {"no_single_barrier_or_rate": "In rev-vdW-DF2 on the structures' mesh, the route passes a minimum 3.34 eV under this state, at a depth of 1.9 Å, from which it has to climb 4.92 eV. That minimum would hold the atom, and the top's height wouldn't give the time that this way takes.", "top_over_this_state_eV": {"rev-vdW-DF2": 1.55, "RPBE": 1.58, "BEEF-vdW": 1.63, "r²SCAN+rVV10": 1.77, "range": "0.22 eV, 13% of their mean size"}}, "outward": {"no_single_barrier_or_rate": "In rev-vdW-DF2 on the structures' mesh, the route passes a minimum 4.85 eV under this state, at a depth of 1.9 Å, from which it has to climb 3.34 eV. That minimum would hold the atom, and the top's height wouldn't give the time that this way takes.", "top_over_this_state_eV": {"rev-vdW-DF2": 0.09, "RPBE": 0.13, "BEEF-vdW": 0.15, "r²SCAN+rVV10": 0.17, "range": "0.08 eV, 59% of their mean size"}}, "top_in_rev-vdW-DF2": {"depth_Å": 3.65, "height_over_the_clean_face's_outermost_atoms_Å": -3.81, "nearest_neighbours_Å": {"Si": [2.2, 2.22, 2.36, 2.67], "Mo": [2.28, 2.47]}, "bader_charge_e": -1.33, "largest_move_of_a_film_atom_Å": 1.4, "strain_energy_of_the_film_without_its_guests_on_the_structures_mesh_eV": 5.5, "wavenumbers_cm-1": "272 345", "it_and_its_neighbours_Å": "P 0.00 0.00 -3.81; Si 0.67 -0.20 -5.90; Si -1.92 1.11 -3.67; Mo 1.02 -0.24 -1.79; Si 0.54 2.22 -4.41; Mo -1.71 -1.32 -5.01; Si 0.58 -2.54 -4.40"}, "minima_on_its_two_sides_in_rev-vdW-DF2": {"outer": {"is": "with one of the film's atoms moved by over 1.5 Å", "depth_Å": 3.07, "eV_against_the_top_on_the_structures_mesh": -0.54}, "inner": {"is": "deep", "depth_Å": 3.57, "eV_against_the_top_on_the_structures_mesh": -0.07}}}}, "doubts": ["Some of these results are doubtful; see the notes after them."], "notes_on_the_results": {"doubts": ["The shallow state has one of the film's atoms 1.2 Å off its site, so its energy includes that rearrangement.", "The shallow state isn't the lowest that was found. A structure with one of the film's atoms moved by over 1.5 Å lies 3.34 eV lower, in rev-vdW-DF2 on the structures' mesh, and such structures weren't sought for themselves.", "The deep state isn't the lowest that was found. A structure with one of the film's atoms moved by over 1.5 Å lies 4.89 eV lower, in rev-vdW-DF2 on the structures' mesh, and such structures weren't sought for themselves."]}, "run_times": ["rev-vdW-DF2 single points on a crystal at several volumes in VASP (3 atoms): 444 s on 16 vCPUs (AMD EPYC).", "RPBE single points on a crystal at several volumes in VASP (3 atoms): 72 s on 16 vCPUs (AMD EPYC).", "BEEF-vdW single points on a crystal at several volumes in VASP (3 atoms): 454 s on 16 vCPUs (AMD EPYC).", "r²SCAN+rVV10 single points on a crystal at several volumes in VASP (3 atoms): 568 s on 16 vCPUs (AMD EPYC).", "a search with the learned potential PET-MAD, 6 runs (68 to 69 atoms): 31 to 4,585 s each on 16 vCPUs (AMD EPYC, Intel Xeon).", "rev-vdW-DF2 relaxation of a slab in VASP, with the learned potential PET-MAD choosing the steps, 21 runs (68 to 69 atoms): 349 to 2,539 s each on 16 vCPUs (AMD EPYC, Intel Xeon).", "rev-vdW-DF2 single point on a slab in VASP, with Bader's charges by critic2, 8 runs (68 to 69 atoms): 395 to 748 s each on 16 vCPUs (AMD EPYC, Intel Xeon).", "RPBE, BEEF-vdW and r²SCAN+rVV10 single points on a slab in VASP, 6 runs (68 to 69 atoms): 2,379 to 4,654 s each on 16 vCPUs (AMD EPYC, Intel Xeon).", "rev-vdW-DF2 test for spin in VASP (68 atoms): 1,069 s on 16 vCPUs (AMD EPYC).", "rev-vdW-DF2 test for spin, force constants of a guest, and single point without it in VASP, 5 runs (69 atoms): 1,443 to 6,274 s each on 16 vCPUs (AMD EPYC, Intel Xeon).", "rev-vdW-DF2 search for a saddle in VASP, with the learned potential PET-MAD choosing the steps, 11 runs (69 atoms): 672 to 2,233 s each on 16 vCPUs (AMD EPYC, Intel Xeon).", "rev-vdW-DF2 band between two minima in VASP, with the learned potential PET-MAD choosing the steps, 3 runs (69 atoms): 2,307 to 3,647 s each on 32 vCPUs (AMD EPYC, Intel Xeon).", "rev-vdW-DF2 relaxations from a saddle's two sides in VASP, with the learned potential PET-MAD choosing the steps (69 atoms): 820 s on 16 vCPUs (Intel Xeon).", "rev-vdW-DF2 relaxation of a molecule, and its single points in four functionals, in VASP, 2 runs (2 to 4 atoms): 132 to 197 s each on 16 vCPUs (AMD EPYC)."]}